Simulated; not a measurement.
{"material": "amorphous SiO₂/largely crystalline HfO₂ with an oxide layer of 75% Pr and 25% Ba", "family": "dipole layers between amorphous silica and largely crystalline hafnia", "design": {"dopant": "Ba", "codopant": "Pr", "share": 75}, "added_cations_1e14_per_cm2": {"Ba": 1.81, "Pr": 5.44}, "method": "Learned potentials made this structure. NEP89 quenched the two films, and PET-MAD relaxed them, and then, with every mass set to 25 u, melted the middle of the stack at 5000 K, held it at 3200 K for 4.5 ps, cooled it to 1400 K in 9 ps and then to 100 K, and relaxed it. r²SCAN in our DFT code at 500 eV (PAW, Γ point, dipole correction) then relaxed it for up to 12 steps, towards 0.12 eV/Å. Atoms tagged 0 stayed where the potentials put them, and those tagged 2 moved as one body. The undoped stacks' and crystalline oxides' values were calculated beforehand in our DFT code, with the same PAW files. A threshold shift is the vacuum step of a blank, which is the same stack with a layer of HfO₂, less this stack's. The learned potential is poor for open 4f shells, so it melted La in place of Pr, and only the DFT relaxation tells the two apart. There Pr is trivalent, with its 4f electrons held in the core, so their levels are left out of the gap.", "check_against_measurements": "This method missed its check: for six elements, differences between mean shifts were 0.32 V off, where 0.25 was allowed and predicting no change gives 0.44. That supports a large change's direction, and not its size. The other quantities are unchecked. No measured shift was compared for Ba. No measured shift was compared for Pr.", "limits": "There is no silicon channel, gate metal or fixed charge, and the layer was put at the interface by hand. The potentials have no explicit long-range electrostatics. PET-MAD's energies favour large dipoles more than r²SCAN's do, so it probably exaggerates differences between layers. The slab's free faces can set its gap. The melt's height is fixed by an assumed volume for each oxide, which the added thickness mostly repeats.", "note": "This is one small glass. Its step scatters from glass to glass by 0.6 to 1.2 V, depending on the layer, so only the mean of many is a prediction. A state's shares are as our DFT code divides it among the atoms, and another division would give other shares.", "caution": "Some of these results are doubtful; see the notes after them.", "zero_of_the_shifts": "The blank only adds HfO₂ to HfO₂, which should shift nothing, yet its vacuum step lies 0.26 ± 0.05 V from that of the stack with no layer, for an unknown cause. So the zero of these shifts is unsure by about that much, and those from the blank were mostly more negative than the measured ones.", "threshold_shift_of_all_cells_V": {"mean": -0.905, "standard_error": 0.081, "cells": 128, "mean_from_the_stack_with_no_layer": -0.641}, "r2SCAN": {"vacuum_step_hafnia_less_silica_eV": -0.127, "slab_gap_eV": 3.922, "highest_filled_state_shares": {"O": 0.95, "Si": 0.0, "Hf": 0.04, "Pr": 0.0, "Ba": 0.0}, "lowest_empty_state_shares": {"O": 0.52, "Si": 0.05, "Hf": 0.01, "Pr": 0.31, "Ba": 0.11}, "threshold_shift_V": -1.398, "largest_force_left_eV_per_angstrom": 0.093, "dopants": {"Ba": {"effective_coordination_number": 4.21, "oxygen_bond_angstrom": 2.636, "share_of_its_oxygens_on_Si": 0.6, "share_of_its_oxygens_on_Hf": 0.4}, "Pr": {"effective_coordination_number": 5.49, "oxygen_bond_angstrom": 2.4, "share_of_its_oxygens_on_Si": 0.41, "share_of_its_oxygens_on_Hf": 0.55}}, "Si_O_Si_bridges": 43, "oxygens_on_one_Si": 10, "O_O_bonds": 0}, "structure_from_the_learned_potentials": {"cell_angstrom": [10.5, 10.5, 30.0], "elements": "O Si Si O O O Si O O O O Si O Si Si O Si Si O O O Si Si O O O O O O O O O Si O O O Si Si O O O Si O O O O Si O Si O Si O O O O Si O O Si Si O O Si Si O O Si O Si O O O Hf O O Hf O O Hf O O O Hf Hf Hf O O Hf O O Hf O O Hf O O O Hf O O O O O O Hf Hf O O O O O O O O O O O Hf Hf O O O O O O Hf Hf O O Hf O O Hf Hf Hf O O O O Hf O Hf Hf Hf O O Pr O Pr O O Ba Pr O Ba O O Pr O O O Pr Pr", "tags": "1101111001111010111110111011011110010100000000110000011001111100100100001221221122211221221112221111111221112112122212211121221222112222211112211111111111111111111", "positions_angstrom": [[1.486, 2.572, 9.826], [1.612, 7.948, 9.617], [0.545, 3.571, 9.064], [9.65, 0.484, 13.496], [10.456, 4.659, 10.19], [10.407, 0.173, 15.94], [4.691, 10.415, 12.576], [4.433, 6.752, 5.477], [5.133, 9.379, 5.973], [9.615, 9.986, 11.016], [4.82, 5.422, 9.716], [9.91, 6.063, 10.74], [1.613, 1.58, 14.591], [8.955, 9.348, 7.113], [4.22, 8.04, 14.167], [5.259, 4.156, 5.533], [8.447, 6.78, 13.301], [5.618, 5.375, 13.524], [8.663, 8.461, 13.074], [6.023, 1.835, 10.183], [7.528, 2.679, 12.321], [8.358, 6.497, 8.367], [2.223, 9.031, 12.303], [5.102, 1.277, 13.329], [3.043, 10.389, 12.659], [4.256, 7.725, 7.914], [8.596, 6.529, 9.94], [9.541, 6.06, 12.312], [6.817, 6.023, 8.291], [5.233, 9.088, 13.379], [6.956, 6.168, 12.929], [4.936, 6.604, 14.475], [5.893, 0.271, 9.719], [9.848, 2.943, 8.089], [9.446, 10.3, 8.327], [2.978, 7.83, 13.107], [4.066, 5.213, 5.911], [9.734, 9.62, 12.588], [5.896, 3.523, 7.943], [5.955, 1.586, 6.018], [10.474, 4.151, 5.8], [6.244, 3.152, 6.397], [1.408, 8.662, 8.15], [2.59, 8.597, 5.91], [10.284, 9.016, 6.188], [8.441, 7.936, 7.687], [7.389, 2.613, 10.761], [8.604, 1.744, 10.081], [6.064, 0.06, 6.631], [7.864, 3.404, 6.211], [1.165, 8.214, 6.617], [2.559, 4.74, 5.463], [1.379, 4.453, 7.966], [7.309, 10.003, 9.803], [0.723, 9.051, 12.883], [1.242, 4.994, 6.415], [0.971, 6.608, 6.446], [2.552, 6.62, 9.526], [0.027, 1.264, 14.735], [8.807, 0.162, 9.785], [4.954, 10.231, 10.942], [7.108, 4.1, 10.132], [9.262, 3.897, 6.875], [3.867, 6.323, 8.704], [2.278, 8.952, 10.685], [5.434, 0.229, 8.131], [4.122, 8.143, 6.316], [0.358, 7.336, 10.399], [6.134, 4.733, 9.004], [9.126, 5.378, 7.517], [7.634, 10.082, 6.474], [3.843, 5.244, 7.51], [3.52, 2.795, 18.299], [5.569, 7.715, 22.72], [5.567, 10.438, 22.527], [0.279, 2.413, 19.337], [9.068, 7.715, 22.719], [7.32, 5.229, 24.482], [0.277, 7.689, 19.028], [1.686, 3.765, 18.539], [9.071, 10.438, 22.527], [0.318, 2.788, 24.531], [9.068, 3.936, 24.108], [9.052, 5.029, 20.38], [7.392, 2.484, 18.793], [3.817, 5.229, 24.482], [9.066, 2.464, 22.719], [3.813, 7.675, 19.471], [3.817, 8.037, 24.534], [7.318, 2.787, 24.537], [9.014, 10.268, 20.36], [0.368, 1.114, 20.897], [0.46, 8.081, 17.056], [9.07, 9.185, 24.11], [0.319, 8.037, 24.533], [0.319, 10.48, 24.484], [9.083, 6.378, 18.798], [1.978, 5.022, 20.37], [6.998, 7.679, 17.098], [5.442, 6.27, 18.952], [7.34, 6.338, 20.813], [5.475, 3.551, 18.665], [0.381, 9.189, 20.356], [0.317, 5.23, 24.482], [2.069, 3.935, 24.108], [7.293, 7.662, 19.151], [3.799, 6.26, 20.936], [6.052, 0.904, 18.648], [7.318, 10.478, 24.484], [3.88, 1.073, 20.764], [3.632, 3.83, 20.228], [9.07, 5.189, 22.524], [3.83, 1.316, 16.712], [2.069, 10.438, 22.527], [5.569, 5.189, 22.526], [5.569, 2.464, 22.721], [7.328, 1.124, 20.877], [5.569, 3.936, 24.109], [7.318, 6.6, 23.008], [2.08, 6.537, 18.995], [9.267, 3.702, 18.752], [0.246, 6.379, 20.816], [2.069, 2.463, 22.719], [9.118, 1.189, 18.897], [3.818, 2.788, 24.534], [3.818, 1.349, 23.01], [5.462, 4.819, 20.392], [7.319, 8.037, 24.536], [2.067, 5.189, 22.525], [2.069, 9.185, 24.109], [0.312, 3.836, 20.762], [3.803, 9.044, 20.879], [0.317, 6.599, 23.007], [5.569, 9.185, 24.11], [0.317, 1.349, 23.009], [2.068, 7.715, 22.717], [3.818, 10.479, 24.485], [2.484, 9.087, 18.72], [1.939, 1.215, 18.743], [2.2, 10.363, 20.388], [8.927, 8.911, 18.716], [7.317, 1.349, 23.01], [3.818, 6.6, 23.008], [5.621, 10.38, 20.413], [6.058, 4.248, 14.641], [7.303, 9.105, 20.613], [7.444, 2.137, 14.537], [8.796, 6.557, 14.85], [3.655, 2.68, 14.78], [7.378, 3.248, 16.887], [3.764, 3.988, 16.663], [3.613, 3.111, 10.811], [5.585, 9.98, 16.8], [7.355, 0.041, 15.655], [9.919, 4.78, 16.472], [7.297, 3.841, 20.367], [9.706, 2.623, 14.995], [1.977, 10.023, 16.666], [3.781, 8.737, 15.557], [4.465, 4.638, 12.698], [5.438, 8.848, 18.915], [8.884, 8.74, 16.123], [5.888, 5.127, 16.816]]}, "structure_after_r2SCAN": {"cell_angstrom": [10.5, 10.5, 30.0], "elements": "O Si Si O O O Si O O O O Si O Si Si O Si Si O O O Si Si O O O O O O O O O Si O O O Si Si O O O Si O O O O Si O Si O Si O O O O Si O O Si Si O O Si Si O O Si O Si O O O Hf O O Hf O O Hf O O O Hf Hf Hf O O Hf O O Hf O O Hf O O O Hf O O O O O O Hf Hf O O O O O O O O O O O Hf Hf O O O O O O Hf Hf O O Hf O O Hf Hf Hf O O O O Hf O Hf Hf Hf O O Pr O Pr O O Ba Pr O Ba O O Pr O O O Pr Pr", "tags": "1101111001111010111110111011011110010100000000110000011001111100100100001221221122211221221112221111111221112112122212211121221222112222211112211111111111111111111", "positions_angstrom": [[1.46, 2.538, 9.801], [1.605, 7.948, 9.608], [0.545, 3.571, 9.064], [9.586, 0.49, 13.352], [10.451, 4.648, 10.174], [10.347, 0.178, 15.763], [4.699, 10.342, 12.532], [4.433, 6.752, 5.477], [5.133, 9.379, 5.973], [9.635, 9.922, 10.944], [4.822, 5.422, 9.705], [9.909, 6.049, 10.725], [1.568, 1.542, 14.372], [8.955, 9.348, 7.113], [4.169, 7.934, 14.043], [5.259, 4.156, 5.533], [8.375, 6.742, 13.2], [5.575, 5.3, 13.322], [8.639, 8.426, 12.986], [6.053, 1.808, 10.165], [7.556, 2.707, 12.274], [8.358, 6.497, 8.367], [2.195, 9.012, 12.26], [5.151, 1.195, 13.262], [3.054, 10.337, 12.649], [4.256, 7.725, 7.914], [8.596, 6.532, 9.936], [9.534, 6.02, 12.288], [6.817, 6.023, 8.291], [5.213, 8.985, 13.296], [6.904, 6.139, 12.753], [4.877, 6.492, 14.317], [5.905, 0.25, 9.71], [9.848, 2.943, 8.089], [9.446, 10.3, 8.327], [2.932, 7.752, 12.978], [4.066, 5.213, 5.911], [9.71, 9.594, 12.52], [5.896, 3.523, 7.943], [5.955, 1.586, 6.018], [10.474, 4.151, 5.8], [6.244, 3.152, 6.397], [1.408, 8.662, 8.15], [2.59, 8.597, 5.91], [10.284, 9.016, 6.188], [8.441, 7.936, 7.687], [7.41, 2.607, 10.732], [8.619, 1.729, 10.053], [6.064, 0.06, 6.631], [7.864, 3.404, 6.211], [1.165, 8.214, 6.617], [2.559, 4.74, 5.463], [1.379, 4.453, 7.966], [7.314, 9.98, 9.792], [0.703, 9.046, 12.862], [1.242, 4.994, 6.415], [0.971, 6.608, 6.446], [2.554, 6.628, 9.519], [-0.015, 1.273, 14.572], [8.806, 0.151, 9.772], [4.942, 10.193, 10.897], [7.135, 4.09, 10.09], [9.262, 3.897, 6.875], [3.867, 6.323, 8.704], [2.233, 8.999, 10.644], [5.434, 0.229, 8.131], [4.122, 8.143, 6.316], [0.362, 7.314, 10.384], [6.134, 4.733, 9.004], [9.126, 5.378, 7.517], [7.634, 10.082, 6.474], [3.843, 5.244, 7.51], [3.459, 2.734, 18.05], [5.487, 7.714, 22.389], [5.486, 10.438, 22.195], [0.201, 2.388, 19.024], [8.987, 7.714, 22.387], [7.239, 5.228, 24.15], [0.213, 7.678, 18.719], [1.619, 3.725, 18.235], [8.989, 10.437, 22.196], [0.236, 2.787, 24.2], [8.987, 3.935, 23.777], [8.982, 5.017, 20.062], [7.32, 2.464, 18.533], [3.736, 5.228, 24.15], [8.985, 2.463, 22.387], [3.721, 7.652, 19.161], [3.736, 8.036, 24.202], [7.236, 2.786, 24.206], [8.934, 10.25, 20.039], [0.294, 1.099, 20.572], [0.402, 8.022, 16.751], [8.988, 9.184, 23.779], [0.237, 8.036, 24.202], [0.238, 10.479, 24.153], [9.012, 6.359, 18.466], [1.897, 4.993, 20.052], [6.873, 7.695, 16.808], [5.363, 6.25, 18.64], [7.258, 6.332, 20.485], [5.406, 3.509, 18.403], [0.286, 9.176, 20.051], [0.236, 5.229, 24.15], [1.988, 3.934, 23.777], [7.203, 7.654, 18.848], [3.717, 6.241, 20.608], [5.976, 0.882, 18.331], [7.237, 10.477, 24.152], [3.793, 1.07, 20.397], [3.549, 3.81, 19.931], [8.989, 5.188, 22.193], [3.793, 1.221, 16.437], [1.988, 10.437, 22.195], [5.488, 5.188, 22.194], [5.488, 2.463, 22.39], [7.237, 1.127, 20.543], [5.488, 3.935, 23.777], [7.236, 6.599, 22.677], [2.0, 6.489, 18.661], [9.202, 3.683, 18.455], [0.172, 6.369, 20.484], [1.988, 2.463, 22.388], [9.036, 1.17, 18.595], [3.737, 2.787, 24.203], [3.737, 1.348, 22.678], [5.386, 4.806, 20.088], [7.238, 8.036, 24.204], [1.986, 5.188, 22.194], [1.987, 9.184, 23.778], [0.239, 3.815, 20.456], [3.705, 9.021, 20.571], [0.236, 6.598, 22.676], [5.488, 9.185, 23.779], [0.236, 1.348, 22.677], [1.986, 7.715, 22.386], [3.737, 10.478, 24.154], [2.355, 9.033, 18.442], [1.852, 1.166, 18.404], [2.108, 10.336, 20.074], [8.85, 8.892, 18.398], [7.236, 1.349, 22.679], [3.736, 6.599, 22.676], [5.533, 10.37, 20.086], [5.987, 4.152, 14.406], [7.221, 9.1, 20.293], [7.446, 2.145, 14.484], [8.661, 6.52, 14.754], [3.624, 2.59, 14.57], [7.315, 3.272, 16.636], [3.704, 3.928, 16.417], [3.63, 2.995, 10.694], [5.521, 9.924, 16.53], [7.321, 0.016, 15.423], [10.025, 4.847, 16.269], [7.233, 3.842, 20.074], [9.704, 2.648, 14.844], [1.911, 9.998, 16.412], [3.706, 8.631, 15.421], [4.432, 4.6, 12.458], [5.339, 8.831, 18.627], [8.808, 8.722, 15.901], [5.818, 5.086, 16.563]]}, "notes_on_the_results": {"known_limit": "Where our DFT code holds a lanthanide's 4f shell in the core, it uses pslibrary's PAW files with an added f projector. That projector was set by agreement with VASP, so a repeat in VASP isn't wholly independent. "}, "run_times": ["melt and quench of 2 cells with the learned potential PET-MAD, 64 runs (163 atoms): 4,009 to 5,451 s each on 4 vCPUs (AMD EPYC).", "r²SCAN relaxation in our DFT code, 128 runs (163 atoms): 138 to 1,197 s each on 16 vCPUs (AMD EPYC, Intel Xeon).", "HSE06 single point in our DFT code, 4 runs (163 atoms): 580 to 788 s each on 16 vCPUs (AMD EPYC)."]}